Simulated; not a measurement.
{"formula": "In2ThCl6", "space_group": "P2_1/c", "property": "refractive index and optical absorption", "method": {"name": "r²SCAN+rVV10 by independent particles, moved to HSE06's gap, without excitons, local fields, phonons or spin–orbit coupling", "program": "dft", "known_error": "In our tests on 54 crystals with direct gaps over 1.2 eV, it missed the refractive index measured below the gap by 3% on average, while Abbe numbers were about a quarter too high, and absorption near the edge was often only half the measured."}, "notes": ["The onsets rest on HSE06's gap, which is too narrow in such halides, and leave out excitons, which lower a real edge and so take back part of that error. In our tests on five, that gap lay from 1.5 eV under the measured edge of absorption to 0.3 above it.", "Coordinates of k are in the reciprocal axes of the conventional cell.", "The remaining notes are on the crystal's structure and ground state.", "The gap of a halide in r²SCAN+rVV10 is typically 25 to 35% too narrow, by our tests."], "caution": "The crystal's structure or ground state is in some doubt; see the notes after the results.", "structure": {"cell": {"a": 7.056, "b": 8.368, "c": 11.675, "beta": 123.93}, "sites": [["In", "4e", 0.2699, 0.0889, 0.7424], ["Th", "2a", 0, 0, 0], ["Cl", "4e", 0.1497, 0.0379, 0.2662], ["Cl", "4e", 0.2292, 0.7768, 0.5604], ["Cl", "4e", 0.3662, 0.1584, 0.0409]], "relaxed_in": "r²SCAN+rVV10", "starting_structure": "a calculated one from the Alexandria database"}, "values": {"refractive_index_at_long_wavelengths": 1.93, "electronic_permittivity": 3.72, "refractive_index_at_589_nm": 1.99, "refractive_index_at_589_nm_by_polarisation": {"at 11° from c": 1.98, "along b": 1.99, "at 45° from a": 1.99}, "birefringence_at_long_wavelengths": 0.009, "birefringence_at_589_nm": 0.011, "abbe_number": 21, "onset_of_direct_absorption_at_1_per_μm_eV": 4.4, "onset_above_band_gap_eV": 0.11, "onset_of_direct_absorption_at_10_per_μm_eV": 4.6, "direct_absorption_at_589_nm_per_μm": 0, "efficiency_of_an_ideal_solar_cell_0.5_μm_thick_by_direct_absorption_percent": 0.0}, "ground_state": {"method": "r²SCAN+rVV10", "program": "dft", "energy_above_hull_meV_per_atom": 61, "magnetic_order": "none"}, "notes_on_the_results": {"notes": ["Every transition is moved up by 0.85 eV, which makes the least direct gap 4.40 eV, as in HSE06. The band gap in HSE06 is 4.29 eV, and without phonons nothing is absorbed between the two.", "The transition across r²SCAN+rVV10's least direct gap, at a point near k = (0.03, 0.29, −0.02), is weak: its Kane energy 2|p|²/m is 0.41 eV, as a mean over polarisations. The first transition at that point whose mean Kane energy is 1 eV or more lies 0.61 eV higher.", "The polarisations' onsets lie close together: their spread, from where one reaches 1 per μm to where all do, is 0.07 eV.", "Up to 11 eV, the mean ε₂, smoothed by 0.1 eV, has peaks of 3.9 at 5.0 eV, 7.3 at 6.8 eV, 4.4 at 8.3 eV and 4.2 at 10.5 eV.", "The remaining notes are on the crystal's structure and ground state.", "The crystal's relaxation moved far from the starting structure.", "The crystal lies 61 meV per atom above another structure of this formula, one built by analogy with a form of In₂ThBr₆, in space group C2/c."]}, "run_times": {"this_property": ["HSE06 single point with band energies (18 atoms, 12 k-points, bands at 9 k-points): 33 s on 16 vCPUs (Intel Xeon).", "r²SCAN+rVV10 single point with independent-particle optics (18 atoms, 36 k-points, 203 bands, k·p interpolation between the k-points): 40 s on 16 vCPUs (Intel Xeon).", "r²SCAN+rVV10 single point with independent-particle optics (18 atoms, 36 k-points, 1 k-point for the optics, 72 empty bands): 23 s on 16 vCPUs (Intel Xeon).", "Together these used 26 vCPU-minutes."]}}